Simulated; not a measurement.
{"formula": "TiCo6Ga", "space_group": "P4/mmm", "property": "magnetic ground state among collinear orders", "method": {"name": "r²SCAN", "program": "dft", "known_error": "On metals of V to Ni other than oxides and halides in our tests, it told rightly whether a magnet has a net moment or is an antiferromagnet in 82 of 96, made strong magnets' net moments 14% too large on average, and gave moments to 13 of 22 that have no magnetic order. Its competing phases and elements may have used any of our builds. Put on one zero, their energies agreed within 0.13 meV per atom in nine of ten, but about one magnetic run in fifty ended in another state."}, "notes": ["The moments are spins alone, and a site's is that within a sphere whose radius is about 0.4 of its atom's shortest bond.", "A label such as Co1 counts that element's sites, in the structure's order.", "Moments that are too large can reverse the polarisation's sign, as they do in iron.", "r²SCAN puts the magnetic metals Cr, Fe and Co too low in energy beside many of their compounds, so one that has been made can seem unstable, most of all where that element is among its competing phases.", "In our tests r²SCAN made most magnetic metals' net moments too large, a few by over half. A weak moment can be several times too large, and even a large one may not be real."], "caution": "Some of these results are doubtful; see the notes after them.", "values": {"magnetic_order": "ferrimagnetic", "kind_of_order_is_decided_in_this_method": true, "net_moment_μB_per_formula_unit": 7.38, "magnetisation_T": 0.93, "site_moments_μB": {"Ti": -0.71, "Co1": 1.4, "Co2": 1.55, "Co3": 1.48, "Ga": -0.06}, "spin_polarisation_at_fermi_level_percent": -55, "list_of_orders": [{"order": "the ground state's order (spins opposed in none of the Co2–Co3 pairs at 2.52 Å, all of the Co1–Ti pairs at 2.55 Å and all of the Co3–Ti pairs at 2.55 Å)", "energy_meV_per_magnetic_atom": 0}, {"order": "spins opposed in half of the Co2–Co3 pairs at 2.52 Å, all of the Co1–Ti pairs at 2.55 Å and all of the Co3–Ti pairs at 2.55 Å", "energy_meV_per_magnetic_atom": 31}, {"order": "spins opposed in all of the Co2–Co3 pairs at 2.52 Å, all of the Co1–Ti pairs at 2.55 Å and all of the Co3–Ti pairs at 2.55 Å", "energy_meV_per_magnetic_atom": 71}]}, "structure": {"cell": {"a": 3.601, "c": 7.136}, "sites": [["Ti", "1a", 0, 0, 0], ["Co", "1c", 0.5, 0.5, 0], ["Co", "1d", 0.5, 0.5, 0.5], ["Co", "4i", 0, 0.5, 0.253], ["Ga", "1b", 0, 0, 0.5]], "relaxed_in": "r²SCAN", "starting_structure": "a guess, made by putting other elements into another crystal's structure, and relaxing or resizing it with learned potentials"}, "ground_state": {"method": "r²SCAN", "program": "dft", "energy_above_hull_meV_per_atom": 158}, "notes_on_the_results": {"notes": ["By their coarse meshes of k-points, the list's energies can be several meV off.", "The polarisation is averaged over about 0.1 eV, and is negative since it favours the minority spin.", "This is the lowest state found from 36 collinear starts. The list's distances and energies, per Co, are from rougher runs with fewer k-points, on the structure relaxed from parallel spins. Some spins of a parallel start turned over by themselves, so there is no relaxed parallel state to compare with. The list leaves out further states, from +72 up."]}}